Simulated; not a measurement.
{"formula": "LaFeO3", "space_group": "Pnma", "property": "the band gap in LAK, TASK, mTASK or HLE17, semilocal stand-ins for a hybrid", "method": {"name": "a meta-GGA made for gaps, starting from the crystal as relaxed in r²SCAN+U (U = 2.5 eV on Fe)", "program": "VASP 6.6.1", "settings": {"functional": "HLE17"}, "run_in": "HLE17", "in_general": "Each meta-GGA is self-consistent on the ground state's structure and magnetic order, without spin–orbit coupling. Against measured gaps, our mean signed errors for s–p semiconductors and for insulators over 4.5 eV were: TASK +0.1 and −0.5 eV, mTASK +0.4 and +0.5, LAK −0.2 and −2.4, HLE17 −0.3 and −1.7, and r²SCAN −0.6 and −2.5. All were low for oxides with empty d shells, and TASK averaged −0.7 in oxides and fluorides. VASP gives the levels, and our own scripts find the band edges. Any check in GPAW calls Libxc through a wrapper of our own for LAK and HLE17, and makes some of its PAW files afresh.", "caveats": ["HLE17 gave us gaps up to 2 eV under even PBE's for some oxides of lanthanum, most likely by pulling its empty 4f levels too low.", "HLE17's authors scaled its exchange and correlation empirically, partly to match semiconductors' measured band gaps, and this crystal may have been among those used."]}, "notes": ["HLE17 gave us gaps up to 2 eV under even PBE's for some oxides of lanthanum, most likely by pulling its empty 4f levels too low."], "values": {"band_gap_in_HLE17_in_eV": 1.74, "excess_of_the_least_direct_gap_over_the_band_gap_in_HLE17_in_eV": 0.04}, "structure": {"cell": {"a": 5.588, "b": 7.869, "c": 5.557}, "sites": [["La", "4c", 0.0328, 0.25, 0.4928], ["Fe", "4a", 0, 0, 0], ["O", "4c", 0.4838, 0.25, 0.5769], ["O", "8d", 0.2154, 0.541, 0.716]], "relaxed_in": "r²SCAN+U (U = 2.5 eV on Fe)", "starting_structure": "a measured one from the Crystallography Open Database"}, "notes_on_the_results": {"notes": ["Band gap in HLE17, by VASP, on the structure and in the magnetic order that r²SCAN+U gave: 1.74 eV, indirect, from the zone-boundary point k = (0, 0.5, 0.5) to Γ. The least direct gap is 1.77 eV, at the zone-boundary point k = (0, 0.5, 0.5). Here k is in the reciprocal axes of the conventional cell.", "Band gap in r²SCAN+U itself, by our DFT code in the ground state: 2.69 eV, direct, at the zone-boundary point k = (0, 0.5, 0.5).", "Moments within atomic spheres in HLE17: Fe 3.85 μB (r²SCAN+U has 3.93)."]}, "run_times": {"this_calculation": ["VASP, HLE17 ground state and band-edge search, including its r²SCAN start (20 atoms, 36 k-points, spin-polarised): 68 min on 16 vCPUs (Intel Xeon)."]}}